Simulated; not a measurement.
{"formula": "Nd2Zn17", "space_group": "R-3m", "property": "phonon-limited electrical resistivity", "method": {"name": "Harmonic phonons and their coupling to the electrons by linear response in r²SCAN, without spin–orbit coupling, and then the Boltzmann equation, whose result our own script scales to the converged plasma energy", "program": "our DFT code", "known_error": "In our tests it gave 0.35 to 1.6 times the measured resistivities of 37 compounds, and typically 0.85 times, but no crystal in those tests has 4f moments."}, "notes": ["The mesh of phonons stands for a supercell 11 Å wide. The electrons' smearing of 0.4 eV, with which the phonons were calculated, can hide a weak charge-density wave. For the sums over the Fermi surface, the phonons and their coupling were interpolated onto a much denser mesh.", "The resistivity that is given without an axis is the inverse of the conductivity's mean over directions, the mean free path is a mean too, and the plasma energy a root mean square.", "The 4f moments of Nd, which would scatter the carriers too, are left out.", "In our tests on 20 superconductors, λ in r²SCAN was typically 1.5 times the value inferred from experiment.", "The remaining notes are on the crystal's structure and ground state.", "Nd is calculated as trivalent, with its 4f electrons held in the core, so their moment and levels are left out. Its PAW file is pslibrary's, regenerated with an added f projector that was set by agreement with VASP."], "caution": "Some of these results are doubtful; see the notes after them.", "values": {"resistivity_300K_microohm_cm": 18, "resistivity_by_axis_300K_microohm_cm": {"a": 19, "c": 16}, "resistivity_rise_300K_percent_per_K": 0.35, "resistivity_77K_microohm_cm": 3.2, "resistivity_of_8nm_wire_along_best_of_three_axes_300K_microohm_cm": 39, "current_weighted_mean_free_path_300K_nm": 12, "drude_lifetime_300K_fs": 15, "electronic_thermal_conductivity_by_wiedemann_franz_300K_W_per_m_K": 41, "plasma_energy_eV": 4.3, "plasma_energy_by_axis_eV": {"a": 4.2, "c": 4.4}, "root_mean_square_fermi_speed_1e6_m_per_s": 0.75, "states_of_both_spins_at_fermi_level_per_eV_per_atom": 0.2, "electron_phonon_coupling_lambda": 0.27, "transport_electron_phonon_coupling": 0.27, "phonon_energy_below_which_half_of_the_transport_coupling_lies_meV": 14, "phonon_energy_below_which_half_of_the_resistivity_at_77K_lies_meV": 13}, "structure": {"cell": {"a": 8.937, "c": 13.08}, "sites": [["Nd", "6c", 0, 0, 0.3357], ["Zn", "6c", 0, 0, 0.0983], ["Zn", "9d", 0.5, 0, 0.5], ["Zn", "18f", 0.2918, 0, 0], ["Zn", "18h", 0.1633, 0.8367, 0.488]], "relaxed_in": "r²SCAN", "starting_structure": "a measured one from the Crystallography Open Database"}, "ground_state": {"method": "r²SCAN", "program": "our DFT code", "energy_above_hull_meV_per_atom": 0, "magnetic_order_without_4f_moments": "none"}, "notes_on_the_results": {"notes": ["In μΩ cm, the resistivity is 1207 times the transport coupling, λ_tr, over the square of the plasma energy in eV, times 0.97 for how fully 300 K excites the phonons, and times 1.01 for the rest: the current favours the states that scatter least, and the bands change within kT of the Fermi level. The rise with temperature and the value at 77 K are by Ziman's formula, which at 77 K lay 10 to 80% above the full Boltzmann equation in our tests.", "The wire is a square one along c, the best of three directions at right angles, whose walls scatter every electron diffusely. Wires in other directions may differ: in our two tests on cubic metals, they gave up to 7% more in NiAl, and about twice as much in ReO₃.", "The mean free path isn't scaled to the converged plasma energy, and its convergence with the mesh for the Fermi surface wasn't checked. With an eighth of the points on the mesh for the Fermi surface, the resistivity comes out within 1%, and the wire's differs by under 1%. The full mesh's density of states is within 3% of the converged one. The phonons' own mesh wasn't refined. At q = (0, 0, 1.5) and q = (0.5, 0, 0.5) in the reciprocal axes of the cell that is given, where a distortion would double the primitive cell, the phonons are merely interpolated, so an instability there could be missed."]}, "run_times": {"this_property": ["Our DFT code, r²SCAN single point (19 atoms, 32 k-points): 12 s on 4 vCPUs (Intel Xeon).", "Our DFT code, r²SCAN single point (19 atoms, 400 k-points): 12 s on 16 vCPUs (Intel Xeon).", "Our DFT code, r²SCAN relaxation (19 atoms, 175 k-points, 4 steps): 19 s on 16 vCPUs (Intel Xeon).", "Our DFT code, r²SCAN DFPT electron–phonon coupling with its ground state, Boltzmann resistivity and Eliashberg equations (19 atoms, 108 k-points, 4-point q-mesh, 2,048-point fine k- and q-mesh): 87 min on 60 vCPUs (Intel Xeon).", "Together these used 87 vCPU-hours."]}}